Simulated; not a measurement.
{"formula": "Ni2Pt9Au", "space_group": "P4/mmm", "property": "Bader charges", "method": {"name": "r²SCAN, with Bader's analysis of the density", "program": "our DFT code", "known_error": "In our tests on over 100 crystals, our DFT code's and VASP's mean charges of an element differed by 0.01 e in the median, and by about 0.3 e at most, in perchlorates, where our DFT code's match a calculation with all the electrons."}, "notes": ["Sites are numbered by element in the order of the structure's list, and are given only where an element's atoms differ by 0.05 e or more.", "A Bader charge is not an oxidation state: in a salt it's usually smaller, and in an alloy it also counts how the atoms share the space.", "Our own script averages the atoms' charges, and gives any maximum of the density on a bond between two like atoms of a non-metal or metalloid to those atoms.", "Electrons between the atoms, as in an electride, count as an atom's unless the density has a maximum there.", "The values leave out spin–orbit coupling.", "The remaining notes are on the crystal's structure and ground state.", "r²SCAN can give a metal moments that are too large, or that the real one lacks, and can choose the wrong order."], "structure": {"cell": {"a": 3.892, "c": 11.724}, "sites": [["Ni", "2g", 0, 0, 0.3364], ["Pt", "1c", 0.5, 0.5, 0], ["Pt", "2e", 0, 0.5, 0.5], ["Pt", "2h", 0.5, 0.5, 0.3389], ["Pt", "4i", 0, 0.5, 0.1774], ["Au", "1a", 0, 0, 0]], "relaxed_in": "r²SCAN", "starting_structure": "a calculated one from the Alexandria database"}, "values": {"mean_charges_e": {"Ni": 0.57, "Pt": -0.13, "Au": 0.05}, "charges_of_unlike_sites_e": {"Pt1": -0.06, "Pt2": -0.19, "Pt3": -0.14, "Pt4": -0.12}, "mean_basin_volumes_Å3": {"Ni": 9.8, "Pt": 15.8, "Au": 15.5}}, "ground_state": {"method": "r²SCAN", "program": "our DFT code", "energy_above_hull_meV_per_atom": 34, "magnetic_order": "antiferromagnetic"}, "run_times": {"this_property": ["Our DFT code, r²SCAN single point with Bader charges (24 atoms, 294 k-points, spin-polarised): 1.9 min on 16 vCPUs (AMD EPYC)."]}}